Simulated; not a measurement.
{"material": "amorphous SiO₂/largely crystalline HfO₂ with an oxide layer of 50% Ta and 50% Y", "family": "dipole layers between amorphous silica and largely crystalline hafnia", "design": {"dopant": "Y", "codopant": "Ta", "share": 50}, "added_cations_1e14_per_cm2": {"Ta": 3.63, "Y": 3.63}, "method": "Learned potentials made this structure. NEP89 quenched the two films, and PET-MAD relaxed them, and then, with every mass set to 25 u, melted the middle of the stack at 5000 K, held it at 3200 K for 4.5 ps, cooled it to 1400 K in 9 ps and then to 100 K, and relaxed it. r²SCAN at 500 eV (PAW, Γ point, dipole correction) then relaxed it for up to 12 steps, towards 0.12 eV/Å. Atoms tagged 0 stayed where the potentials put them, and those tagged 2 moved as one body. The undoped stacks' and crystalline oxides' values were calculated beforehand in the DFT code, with the same PAW files. A threshold shift is the vacuum step of a blank, which is the same stack with a layer of HfO₂, less this stack's.", "check_against_measurements": "This method missed its check: for six elements, differences between mean shifts were 0.32 V off, where 0.25 was allowed and predicting no change gives 0.44. That supports a large change's direction, and not its size. The other quantities are unchecked. Measured with Y alone, in other stacks: −0.14 V for 0.1 nm of its oxide, and −0.22 V for 0.7 nm (Zheng et al., IEEE Transactions on Electron Devices, 2022).", "limits": "There is no silicon channel, gate metal or fixed charge, and the layer was put at the interface by hand. The potentials have no explicit long-range electrostatics. PET-MAD's energies favour large dipoles more than r²SCAN's do, so it probably exaggerates differences between layers. The slab's free faces can set its gap. The melt's height is fixed by an assumed volume for each oxide, which the added thickness mostly repeats.", "note": "This is one small glass. Its step scatters from glass to glass by 0.6 to 1.2 V, depending on the layer, so only the mean of many is a prediction. A state's shares are as the DFT code divides it among the atoms, and another division would give other shares.", "zero_of_the_shifts": "The blank only adds HfO₂ to HfO₂, which should shift nothing, yet its vacuum step lies 0.26 ± 0.05 V from that of the stack with no layer, for an unknown cause. So the zero of these shifts is unsure by about that much, and those from the blank were mostly more negative than the measured ones. This layer's mean shift is negative from the blank and positive from the stack with no layer, so the calculation doesn't show which way it moves a threshold.", "threshold_shift_of_all_cells_V": {"mean": -0.255, "standard_error": 0.076, "cells": 125, "mean_from_the_stack_with_no_layer": 0.014}, "r2SCAN": {"vacuum_step_hafnia_less_silica_eV": -2.517, "slab_gap_eV": 3.616, "highest_filled_state_shares": {"O": 0.95, "Si": 0.04, "Hf": 0.0, "Ta": 0.0, "Y": 0.01}, "lowest_empty_state_shares": {"O": 0.4, "Si": 0.01, "Hf": 0.12, "Ta": 0.46, "Y": 0.02}, "threshold_shift_V": 0.899, "largest_force_left_eV_per_angstrom": 0.614, "dopants": {"Ta": {"effective_coordination_number": 5.14, "oxygen_bond_angstrom": 1.949, "share_of_its_oxygens_on_Si": 0.3, "share_of_its_oxygens_on_Hf": 0.5}, "Y": {"effective_coordination_number": 5.7, "oxygen_bond_angstrom": 2.289, "share_of_its_oxygens_on_Si": 0.33, "share_of_its_oxygens_on_Hf": 0.52}}, "Si_O_Si_bridges": 42, "oxygens_on_one_Si": 12, "O_O_bonds": 0}, "structure_from_the_learned_potentials": {"cell_angstrom": [10.5, 10.5, 29.0], "elements": "O O O O Si O Si O O O O O Si O O Si Si Si O Si Si O O O Si O Si O O Si O O O Si O O O O O Si Si O O Si O O O O O Si Si O O O O O O Si Si O Si O O O Si Si O O Si O O Si O O Hf Hf O O O O O O O O O Hf Hf O Hf O Hf Hf Hf Hf O O Hf O Hf O O O O O O O O Hf Hf O Hf Hf Hf O O O Hf O O O O O O Hf O Hf O O O O O O Hf Hf O O O Hf O O O O Hf Hf O Ta O O O O O O Y O Y Y O Y O O O O O Ta Ta Ta O O", "tags": "101100001101111010111001000011101101111100010001011101000000111001010010112112121122211212111222212212111212222211222221211211111212212111122212111111111111111111111111", "positions_angstrom": [[3.305, 7.904, 10.27], [8.443, 6.073, 7.64], [9.639, 4.894, 15.256], [6.602, 9.313, 13.973], [9.724, 2.888, 8.122], [2.887, 0.908, 7.826], [4.263, 3.494, 6.794], [10.034, 6.24, 5.631], [0.908, 9.298, 9.82], [9.391, 1.928, 9.387], [4.219, 4.968, 6.127], [9.05, 6.379, 10.321], [3.629, 1.739, 9.006], [4.884, 5.891, 10.557], [0.673, 5.897, 11.716], [7.697, 0.242, 5.652], [9.975, 2.233, 10.88], [8.454, 5.959, 6.007], [5.087, 0.11, 11.654], [1.555, 4.612, 11.224], [5.498, 5.65, 12.033], [3.634, 6.554, 7.989], [2.22, 6.694, 5.825], [8.802, 3.07, 11.658], [1.938, 1.7, 6.74], [7.77, 4.581, 5.417], [6.352, 8.117, 5.911], [4.83, 7.526, 5.767], [7.587, 4.32, 9.562], [5.946, 0.606, 10.354], [9.064, 6.401, 13.076], [3.028, 2.708, 6.038], [8.908, 8.763, 8.758], [8.767, 5.361, 9.072], [8.655, 2.882, 6.934], [6.643, 2.03, 10.787], [6.608, 4.465, 11.946], [4.549, 5.094, 13.25], [2.87, 1.476, 10.37], [7.384, 3.46, 10.947], [7.491, 9.409, 8.295], [9.236, 10.458, 5.208], [0.541, 7.594, 7.725], [10.328, 9.897, 12.411], [6.641, 9.567, 5.179], [3.904, 3.24, 8.386], [10.012, 4.357, 8.756], [6.908, 9.948, 9.733], [6.643, 8.289, 7.494], [3.554, 6.45, 9.67], [9.147, 6.31, 14.687], [5.298, 7.606, 15.398], [7.672, 0.173, 7.286], [10.225, 0.764, 11.526], [0.144, 10.117, 7.493], [0.609, 8.67, 5.324], [5.844, 3.1, 6.623], [0.024, 8.908, 8.573], [0.727, 7.261, 6.125], [7.322, 1.73, 5.099], [9.839, 6.794, 11.7], [0.715, 3.268, 10.847], [2.47, 5.246, 10.043], [1.306, 0.767, 5.568], [0.179, 10.134, 5.862], [6.364, 7.771, 14.126], [0.671, 2.4, 7.541], [10.034, 8.411, 11.825], [3.73, 6.478, 6.391], [7.495, 7.1, 5.365], [5.046, 0.953, 9.072], [7.357, 3.101, 6.006], [8.822, 2.039, 16.603], [2.096, 1.878, 19.675], [7.388, 7.144, 23.472], [0.97, 3.676, 19.653], [10.125, 5.344, 20.234], [8.536, 1.894, 23.9], [7.131, 1.38, 14.784], [8.862, 3.645, 22.087], [2.316, 1.538, 16.328], [2.617, 6.956, 16.582], [3.286, 5.39, 23.898], [0.888, 3.641, 21.895], [0.849, 8.893, 23.853], [1.222, 10.418, 19.626], [8.922, 1.598, 18.635], [8.538, 8.892, 23.901], [5.854, 3.723, 19.81], [6.137, 3.646, 21.888], [2.927, 8.845, 16.851], [3.334, 1.862, 18.032], [0.753, 7.051, 19.749], [7.389, 3.644, 23.474], [3.292, 8.897, 23.897], [6.096, 8.895, 23.842], [4.728, 8.896, 22.367], [4.757, 6.679, 18.029], [9.98, 8.894, 22.378], [3.291, 1.894, 23.896], [7.409, 4.865, 16.937], [3.608, 3.644, 22.08], [7.276, 5.348, 19.925], [3.584, 9.969, 15.127], [1.466, 8.497, 18.405], [3.612, 7.144, 22.087], [2.453, 4.337, 15.442], [4.728, 1.896, 22.367], [7.391, 0.142, 23.474], [0.847, 1.895, 23.855], [9.979, 1.895, 22.379], [2.141, 3.642, 23.477], [5.781, 0.206, 19.5], [5.183, 8.856, 20.091], [8.861, 7.147, 22.082], [6.091, 5.395, 23.844], [2.141, 7.144, 23.478], [6.138, 7.142, 21.886], [0.89, 7.147, 21.894], [4.788, 5.425, 20.299], [3.611, 0.147, 22.08], [2.08, 5.606, 19.236], [3.079, 10.312, 18.492], [2.146, 0.143, 23.479], [10.436, 0.208, 18.181], [5.936, 6.984, 19.731], [4.556, 3.605, 18.203], [10.101, 2.01, 20.22], [4.968, 1.896, 20.253], [0.844, 5.398, 23.846], [8.658, 9.773, 16.404], [8.534, 5.397, 23.897], [4.725, 5.393, 22.369], [3.214, 5.226, 17.367], [6.095, 1.897, 23.841], [7.669, 0.186, 19.213], [9.954, 3.733, 18.229], [8.641, 5.342, 18.508], [10.474, 8.902, 20.334], [8.864, 0.144, 22.088], [0.89, 0.143, 21.898], [6.139, 0.143, 21.888], [10.203, 8.64, 17.021], [9.975, 5.397, 22.373], [4.97, 4.959, 16.136], [1.963, 0.524, 14.7], [2.906, 1.747, 13.652], [7.212, 7.157, 18.102], [9.94, 7.486, 15.459], [1.249, 9.47, 15.976], [2.332, 4.078, 12.553], [1.972, 3.586, 17.812], [6.351, 2.858, 16.467], [7.491, 6.76, 14.996], [0.357, 3.338, 16.124], [5.265, 0.513, 13.81], [4.919, 2.652, 14.75], [2.668, 9.851, 10.828], [0.143, 1.428, 14.86], [6.078, 7.022, 12.723], [7.331, 2.924, 18.758], [9.274, 10.111, 13.622], [5.281, 1.069, 17.683], [6.134, 6.355, 16.615], [8.79, 0.626, 15.15], [3.494, 3.732, 14.011], [1.39, 9.976, 12.987], [9.869, 6.947, 18.219]]}, "structure_after_r2SCAN": {"cell_angstrom": [10.5, 10.5, 29.0], "elements": "O O O O Si O Si O O O O O Si O O Si Si Si O Si Si O O O Si O Si O O Si O O O Si O O O O O Si Si O O Si O O O O O Si Si O O O O O O Si Si O Si O O O Si Si O O Si O O Si O O Hf Hf O O O O O O O O O Hf Hf O Hf O Hf Hf Hf Hf O O Hf O Hf O O O O O O O O Hf Hf O Hf Hf Hf O O O Hf O O O O O O Hf O Hf O O O O O O Hf Hf O O O Hf O O O O Hf Hf O Ta O O O O O O Y O Y Y O Y O O O O O Ta Ta Ta O O", "tags": "101100001101111010111001000011101101111100010001011101000000111001010010112112121122211212111222212212111212222211222221211211111212212111122212111111111111111111111111", "positions_angstrom": [[3.185, 7.79, 10.254], [8.443, 6.073, 7.64], [9.336, 4.904, 15.478], [6.698, 9.339, 13.857], [9.724, 2.888, 8.122], [2.887, 0.908, 7.826], [4.263, 3.494, 6.794], [10.034, 6.24, 5.631], [0.739, 9.353, 9.954], [9.3, 1.884, 9.306], [4.219, 4.968, 6.127], [8.9, 6.233, 10.286], [3.682, 1.738, 8.969], [4.92, 5.862, 10.364], [0.619, 5.584, 11.59], [7.697, 0.242, 5.652], [9.931, 2.136, 10.782], [8.454, 5.959, 6.007], [5.018, -0.04, 11.472], [1.583, 4.41, 11.039], [5.51, 5.678, 11.85], [3.634, 6.554, 7.989], [2.22, 6.694, 5.825], [8.796, 3.024, 11.572], [1.938, 1.7, 6.74], [7.77, 4.581, 5.417], [6.352, 8.117, 5.911], [4.83, 7.526, 5.767], [7.535, 4.177, 9.45], [5.944, 0.58, 10.275], [9.008, 5.973, 12.932], [3.028, 2.708, 6.038], [8.911, 8.75, 8.747], [8.692, 5.272, 9.017], [8.655, 2.882, 6.934], [6.57, 1.985, 10.841], [6.6, 4.468, 11.846], [4.488, 5.236, 13.03], [2.985, 1.484, 10.358], [7.359, 3.407, 10.893], [7.491, 9.409, 8.295], [9.236, 10.458, 5.208], [0.541, 7.594, 7.725], [10.364, 9.639, 11.92], [6.641, 9.567, 5.179], [3.904, 3.24, 8.386], [10.012, 4.357, 8.756], [6.938, 9.929, 9.738], [6.643, 8.289, 7.494], [3.523, 6.371, 9.612], [9.006, 6.192, 14.523], [5.148, 7.59, 14.982], [7.672, 0.173, 7.286], [10.149, 0.67, 11.367], [0.144, 10.117, 7.493], [0.609, 8.67, 5.324], [5.844, 3.1, 6.623], [0.024, 8.908, 8.573], [0.727, 7.261, 6.125], [7.322, 1.73, 5.099], [9.797, 6.483, 11.607], [0.739, 3.068, 10.693], [2.466, 5.137, 9.902], [1.306, 0.767, 5.568], [0.179, 10.134, 5.862], [6.362, 7.794, 13.867], [0.671, 2.4, 7.541], [10.06, 8.055, 11.69], [3.73, 6.478, 6.391], [7.495, 7.1, 5.365], [5.109, 0.951, 8.958], [7.357, 3.101, 6.006], [8.597, 1.73, 16.152], [1.875, 1.642, 19.228], [7.163, 6.921, 22.938], [0.693, 3.432, 19.179], [9.883, 5.141, 19.698], [8.311, 1.672, 23.365], [7.07, 1.348, 14.186], [8.637, 3.423, 21.552], [2.071, 1.373, 15.993], [2.366, 6.8, 16.151], [3.061, 5.168, 23.363], [0.663, 3.419, 21.36], [0.624, 8.671, 23.318], [1.105, 10.177, 19.172], [8.694, 1.244, 18.146], [8.312, 8.67, 23.366], [5.682, 3.51, 19.255], [5.912, 3.424, 21.353], [2.848, 8.646, 16.418], [3.179, 1.7, 17.625], [0.54, 6.845, 19.244], [7.164, 3.422, 22.939], [3.067, 8.675, 23.362], [5.871, 8.673, 23.307], [4.503, 8.674, 21.832], [4.509, 6.512, 17.557], [9.755, 8.672, 21.843], [3.066, 1.672, 23.362], [6.954, 4.623, 16.508], [3.382, 3.422, 21.545], [7.104, 5.096, 19.29], [3.475, 9.83, 14.758], [1.391, 8.317, 18.03], [3.387, 6.922, 21.552], [2.115, 4.183, 15.095], [4.502, 1.674, 21.832], [7.166, -0.08, 22.939], [0.622, 1.673, 23.32], [9.754, 1.673, 21.844], [1.916, 3.42, 22.942], [5.525, -0.036, 18.954], [4.966, 8.618, 19.59], [8.636, 6.925, 21.547], [5.866, 5.173, 23.31], [1.916, 6.922, 22.943], [5.913, 6.92, 21.351], [0.665, 6.925, 21.359], [4.612, 5.208, 19.774], [3.386, -0.076, 21.546], [1.86, 5.408, 18.788], [3.035, 10.123, 18.081], [1.921, -0.079, 22.944], [10.331, -0.0, 17.725], [5.764, 6.763, 19.214], [4.384, 3.444, 17.656], [9.846, 1.79, 19.723], [4.713, 1.683, 19.693], [0.619, 5.176, 23.311], [8.537, 9.592, 15.98], [8.309, 5.174, 23.362], [4.5, 5.171, 21.834], [2.909, 5.052, 16.932], [5.87, 1.675, 23.306], [7.422, -0.163, 18.689], [9.706, 3.473, 17.753], [8.483, 5.153, 17.831], [10.233, 8.697, 19.811], [8.639, -0.078, 21.553], [0.665, -0.079, 21.363], [5.914, -0.079, 21.353], [10.1, 8.535, 16.606], [9.75, 5.175, 21.838], [4.489, 4.944, 15.508], [1.832, 0.386, 14.322], [2.842, 1.643, 13.446], [6.976, 6.974, 17.572], [9.882, 7.44, 14.999], [1.174, 9.318, 15.604], [2.487, 3.88, 12.274], [1.752, 3.369, 17.43], [6.376, 2.506, 16.061], [7.365, 6.69, 14.731], [0.182, 3.058, 15.732], [5.123, 0.476, 13.574], [4.86, 2.586, 14.419], [2.792, 9.824, 10.664], [-0.059, 1.176, 14.431], [6.125, 7.1, 12.427], [7.114, 2.557, 18.28], [9.226, 9.82, 13.134], [5.121, 0.848, 17.127], [5.813, 6.171, 16.137], [8.591, 0.311, 14.567], [3.51, 3.819, 13.85], [1.366, 9.793, 12.654], [9.681, 6.798, 17.704]]}, "run_times": ["melt and quench of 2 cells with the learned potential PET-MAD, 64 runs (168 atoms): 2,266 to 6,217 s each on 4 vCPUs (AMD EPYC, Intel Xeon).", "r²SCAN relaxation, 128 runs (168 atoms): 132 to 744 s each on 16 vCPUs (AMD EPYC, Intel Xeon).", "HSE06 single point, 4 runs (168 atoms): 416 to 631 s each on 16 vCPUs (AMD EPYC)."]}